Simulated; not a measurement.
{"formula": "Y4ScAg5", "space_group": "P4/mmm", "property": "plasma frequency and Fermi velocity", "method": {"name": "r²SCAN", "program": "The DFT code and BoltzTraP2 26.3.1", "known_error": "In our tests on 28 metals, its plasma frequencies missed the measured ones by 13% in the median and were mostly too high, most of all in the magnets Fe and FeSn, at 1.7 and 2.6 times the measured."}, "notes": ["BoltzTraP2 interpolated the bands from 255 irreducible k-points. The sums over the Fermi surface are at 300 K, without spin–orbit coupling. The plasma frequency is Drude's, unscreened. All electrons are taken to have one mean free path λ, which isn't calculated. Correlations that make electrons heavier are left out."], "structure": {"cell": {"a": 3.585, "c": 17.92}, "sites": [["Y", "2g", 0, 0, 0.1928], ["Y", "2g", 0, 0, 0.3975], ["Sc", "1a", 0, 0, 0], ["Ag", "1d", 0.5, 0.5, 0.5], ["Ag", "2h", 0.5, 0.5, 0.087], ["Ag", "2h", 0.5, 0.5, 0.2955]], "relaxed_in": "r²SCAN", "starting_structure": "a calculated one from the Alexandria database"}, "values": {"plasma_frequency_eV": 4.61, "rms_fermi_velocity_1e5_m_per_s": 5.68, "resistivity_times_mean_free_path_1e-16_ohm_m2": 13.5, "lowest_plasma_frequency_eV": 3.9, "highest_plasma_frequency_eV": 4.92, "resistivity_times_mean_free_path_along_best_axis_1e-16_ohm_m2": 11.7, "resistivity_times_mean_free_path_along_worst_axis_1e-16_ohm_m2": 19.9}, "ground_state": {"method": "r²SCAN", "program": "dft", "energy_above_hull_meV_per_atom": 6, "magnetic_order": "none"}, "notes_on_the_results": {"notes": ["The plasma frequency is 4.92 eV in the ab plane and 3.90 along c, with a root mean square of 4.61. On their own k-mesh, these sums have 0.58 states per eV and atom at the Fermi level.", "The resistivity times λ is 11.7 × 10⁻¹⁶ Ω m² in the ab plane and 19.9 along c, with a harmonic mean of 13.5."]}, "run_times": {"this_property": ["r²SCAN single point with band energies (10 atoms, 256 k-points, bands at 45 k-points): 24 s on 4 vCPUs (AMD EPYC).", "r²SCAN single point with band energies, 4 runs (10 atoms, 256 k-points): from 8 s (bands at 108 k-points) to 26 s (bands at 320 k-points) on 16 vCPUs (AMD EPYC), summing to 68 s.", "BoltzTraP2, band interpolation and Boltzmann transport, 3 runs (10 atoms, 9 bands): from 8 s (45 irreducible k-points) to 9 s (108 irreducible k-points) on 4 vCPUs (Intel Xeon), summing to 25 s.", "Together these used 21 vCPU-minutes."]}}